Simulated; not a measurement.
{"formula": "UB4", "space_group": "P4/mbm", "property": "relaxed structure and ground state", "method": {"name": "r²SCAN+D4", "program": "dft", "in_general": "The crystal is relaxed with density functional theory in a plane-wave PAW code, using r²SCAN+D4, with spin. That is r²SCAN, a meta-GGA functional, with the D4 correction for dispersion forces. DFT starts from a learned potential's guess (PET-MAD or PET-OMat) where that lies near the starting structure, and from the starting structure too where the guess goes far. A few collinear magnetic orders are tried wherever a moment survives, and the relaxation keeps the starting symmetry unless such an order lowers it. All this is at 0 K, for perfectly ordered crystals, without zero-point energy, spin–orbit coupling or a Hubbard U. D4 adds an attraction between pairs of atoms, whose strength goes by their elements, their numbers of neighbours and their estimated charges, and a term for triples. For many elements the pairs' strength can change abruptly with the number of neighbours, which put steps of up to 40 meV per atom in the energies of their measured crystals as we scaled the cells. Such steps turned up with Be, Na, Mg, K, Ca, Cr, Mn, Fe, Co, Ni, Rb, Sr, Tc, Ru, Pd, In, Sn, Cs, Ba, Eu, Re, Os, Tl and Pb, though seldom with some of them. Smaller ones, of up to about 7 meV per atom, also turned up with some of the other elements, most often Mo and W.", "caveats": ["The moments on uranium are the spins alone, without the orbital moment, which opposes the spin and is usually as large or larger. The real moments on uranium, and their order, may be quite different, and in many such metals they vanish.", "Spin–orbit coupling, which is left out, splits the 5f bands of uranium, and DFT can miss strong correlation in them, so the real states at the Fermi level may be quite different.", "In our tests, r²SCAN's volumes for metals with moments on uranium ran from 4% too small to 7% too large."]}, "notes": ["A partly filled 5f shell has several states in r²SCAN, and a calculation can end in one that is up to 0.1 eV per atom above the lowest, with another gap and another ranking of the magnetic orders. In our tests, r²SCAN's volumes for metals with moments on uranium ran from 4% too small to 7% too large.", "The moments on uranium are the spins alone, without the orbital moment, which opposes the spin and is usually as large or larger. The real moments on uranium, and their order, may be quite different, and in many such metals they vanish.", "Uranium has no stable isotope, so this crystal is radioactive."], "caution": "Some of these results are doubtful; see the notes after them.", "structure": {"cell": {"a": 7.073, "c": 3.994}, "sites": [["U", "4g", 0.188, 0.688, 0], ["B", "4e", 0, 0, 0.2002], ["B", "4h", 0.4124, 0.9124, 0.5], ["B", "8j", 0.0381, 0.1776, 0.5]], "relaxed_in": "r²SCAN+D4", "starting_structure": "a measured one from the Crystallography Open Database", "before_relaxation": {"space_group": "P4/mbm", "cell": {"a": 7.08, "c": 3.978}, "sites": [["U", "4g", 0.19, 0.69, 0], ["B", "4e", 0, 0, 0.213], ["B", "4h", 0.414, 0.914, 0.5], ["B", "8j", 0.042, 0.174, 0.5]]}}, "values": {"volume_Å3_per_atom": 9.99, "density_g_per_cm3": 9.35, "formation_energy_eV_per_atom": -0.569, "band_gap_eV": 0.0, "magnetic_order": "antiferromagnetic", "net_spin_moment_μB_per_formula_unit": 0.0, "largest_atomic_spin_moment_μB": 1.8}, "measured": ["Measured at an unlisted temperature: a = 7.080 Å and c = 3.978 Å (Blum and Bertaut, Acta Crystallographica, 1954; COD 1008113). The relaxed volume is 0.2% larger. In the measured cell, the relaxed fractional coordinates put every atom within 0.06 Å of its measured place."], "notes_on_the_results": {"notes": ["Relaxed UB₄: space group P4/mbm, 20 atoms in the primitive cell, 9.99 Å³ per atom, 9.35 g/cm³", "Neighbours: U has 18 B at 2.70 to 3.00 Å and 5 U (4 at 3.64 and 1 at 3.76 Å). B1 has 5 B (1 at 1.60 and 4 at 1.76 Å) and 4 U at 2.70 Å. B2 has 3 B (2 at 1.70 and 1 at 1.75 Å) and 6 U (4 at 2.88 and 2 at 3.00 Å). B3 has 5 B (1 at 1.70, 2 at 1.76 and 2 at 1.82 Å) and 4 U (2 at 2.73 and 2 at 2.78 Å).", "Formation energy: −0.569 eV per atom, from α-U (space group Cmcm) and α-rhombohedral B (space group R-3m).", "Magnetism: antiferromagnetic, with no net moment. Spins are opposed in half of the U–U pairs at 3.64 Å and in all at 3.76 Å. The spins form alternating (101) layers, 1.7 Å apart. The moments within atomic spheres, whose radii are about 0.4 of each atom's shortest bond and so grow with it, are U ±1.80 μB.", "This is the lowest state found from 12 collinear starts. On the structure relaxed from parallel spins, rougher runs with fewer k-points give the states these energies in meV per U, by the share of U–U pairs that are opposed: this order (half at 3.64 Å, all at 3.75 Å and none at 4.00 Å), −30; half at 3.64 Å, all at 3.75 Å and all at 4.00 Å, −27; none at 3.64 Å, none at 3.75 Å and all at 4.00 Å, −23; all at 3.64 Å, none at 3.75 Å and all at 4.00 Å, −15.9; parallel, 0. With each relaxed and with the full k-points, this state lies 36 meV per U below parallel spins. The list leaves out further states, from +0.5 up.", "The fillings of the 5f orbitals in these states weren't compared, so some of the difference between them may not be a coupling of the spins. A test from parallel spins can end in the filling that they have here, and so can't rule that out.", "This order shifts atoms by up to 0.01 Å, which is averaged out in the structure above.", "Band gap (r²SCAN+D4): none, as the valence and conduction bands overlap, by at least 0.14 eV. The density of states at the Fermi level, averaged over about 0.1 eV, is 0.27 per eV per atom. Spin–orbit coupling, which is left out, splits the 5f bands of uranium, and DFT can miss strong correlation in them, so the real states at the Fermi level may be quite different."]}, "run_times": {"this_calculation": ["r²SCAN+D4 single point, 4 runs (20 atoms): from 19 s (160 k-points, light settings) to 64 s (192 k-points, spin-polarised, light settings) on 4 vCPUs, summing to 3.0 min.", "r²SCAN+D4 single point, 13 runs (spin-polarised): from 23 s (40 atoms, 96 k-points, light settings) to 4.3 min (20 atoms, 450 k-points) on 16 vCPUs (AMD EPYC), summing to 13 min.", "r²SCAN+D4 relaxation, 3 runs (20 atoms, spin-polarised): from 2.0 min (180 k-points, 6 steps) to 5.5 min (180 k-points, 7 steps) on 16 vCPUs, summing to 10 min.", "r²SCAN+D4 single point with band energies, 3 runs (20 atoms, 450 k-points, spin-polarised): from 4.3 min (bands at 24 k-points) to 6.9 min (bands at 587 k-points) on 16 vCPUs (AMD EPYC), summing to 17 min.", "Together these used 11 vCPU-hours."]}}